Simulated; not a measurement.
{"formula": "LaYO3", "space_group": "Pnma", "property": "large polarons", "method": {"name": "r²SCAN, by Fröhlich's model and Feynman's solution of it, from the band masses, the Born charges and the vibrations at Γ", "program": "dft", "known_error": "In our tests on six simple semiconductors and halides, the electrons' coupling lay within 20% of the value that follows from measurements in five (listed by Devreese, arXiv:cond-mat/0004497) and was half of it in CuCl (whose measured phonon we took from memory), and holes, edges of d or f bands and compounds of Pb, Bi or Po weren't tested."}, "notes": ["Masses are in electron masses, at the polar phonons' energy from each band edge, and α is the Fröhlich coupling. The model leaves out short-range forces, which can trap a carrier whatever its α.", "Here k is in the reciprocal vectors of the cell that is given.", "The remaining notes are on the crystal's structure and ground state.", "The gap in r²SCAN is typically 20 to 30% too narrow, by our tests."], "values": {"electron_frohlich_coupling": 5.81, "electron_polaron_binding_meV": null, "electron_polaron_mass_m_e": null, "hole_frohlich_coupling": null, "hole_polaron_binding_meV": null, "hole_polaron_mass_m_e": null, "mean_longitudinal_polar_phonon_meV": 56}, "structure": {"cell": {"a": 6.089, "b": 8.526, "c": 5.885}, "sites": [["La", "4c", 0.0489, 0.25, 0.4844], ["Y", "4a", 0, 0, 0], ["O", "4c", 0.4405, 0.25, 0.6296], ["O", "8d", 0.1938, 0.569, 0.692]], "relaxed_in": "r²SCAN", "starting_structure": "a calculated one from the Materials Project"}, "ground_state": {"method": "r²SCAN", "program": "dft", "energy_above_hull_meV_per_atom": 16, "magnetic_order": "none"}, "notes_on_the_results": {"notes": ["ε∞ is 4.25 and ε₀ is 39.8, and 1/ε∞ − 1/ε₀, as a mean over directions, is 0.209. The longitudinal polar modes that screen most lie between 21 and 75 meV. One mean stands for them only roughly.", "Electrons, at Γ: the conductivity mass is 2.6, and α uses ⟨√m⟩² = 3.0. Summed over the polar modes, α is 5.81, and with a mean phonon of 57 meV the length √(ħ/2mω) is 4.7 Å. The polaron is bound by 365 meV, and its mass is 54. With the band's anisotropy, the coupling is taken to add to the polaron's mass as α = 7.45 would in a round band. By direction and band, the masses run from about 1.5 to 10 or more, so one mass stands for them only roughly. The polaron's binding and mass count as no value, since so strongly coupled a carrier may well trap itself and hop, which a large polaron's model doesn't describe. Another valley, 0.14 eV further from the gap, is left out.", "Holes, at a point near k = (0.12, 0.03, 0.3): the conductivity mass is 2.7, and α uses ⟨√m⟩² = 3.0. Summed over the polar modes, α is 5.92, and with a mean phonon of 56 meV the length √(ħ/2mω) is 4.7 Å. The polaron is bound by 369 meV, and its mass is 25. By direction and band, the masses run from about 1.6 to 4.8 or more, so one mass stands for them only roughly. The polaron's binding and mass are unsure, since so strongly coupled a carrier may well trap itself and hop, which a large polaron's model doesn't describe. None of these numbers for the holes counts as a value, since in r²SCAN another valley, or a flat stretch of the band, lies within 0.05 eV of their edge, and the model leaves that out."]}, "run_times": {"this_property": ["r²SCAN DFPT Γ-point phonons, permittivity and Born charges with their ground state (20 atoms, 36 k-points, 144-point k-mesh for the field's response in a reduced basis): 4.7 min on 16 vCPUs (AMD EPYC).", "r²SCAN single point with band energies, 2 runs (20 atoms, 36 k-points): 10 s (bands at 56 k-points) and 48 s (bands at 392 k-points) on 16 vCPUs (AMD EPYC).", "r²SCAN single point with band energies, 5 runs (20 atoms, 36 k-points): from 13 s (bands at 10 k-points) to 19 s (bands at 11 k-points) on 4 vCPUs, summing to 82 s.", "Together these used 95 vCPU-minutes."]}}